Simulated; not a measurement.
{"film": "Cu", "face": "Cu(111)", "precursor": "[Cu(iPr-amd)]2", "co_reactants": ["SiH4"], "abbreviations": {"HiPr-amd": "N,N'-diisopropylacetamidine, C8H18N2", "iPr-amd": "N,N'-diisopropylacetamidinate, C8H17N2"}, "about": "A calculated cycle of thermal atomic layer deposition (ALD), in growth on one face of the film itself, so it says nothing of nucleation on another material. Its values are calculated, and use a measurement only where they say so. The precursor and the process may never have been tried, and volatility wasn't calculated. * marks an adsorbed species, (g) a gas and (s) a solid. Formulas show which atoms are joined, and no multiple bonds.", "caveat": "In rev-vdW-DF2's tests of this slab with Cl, CO and an adatom, a finer k-mesh than the energies' moved an energy of adsorption by up to 0.02 eV (1.4%), a wider cell (where the site was the same) by 0.03 eV (2.2%), and more held layers by 0.04 eV (3.0%), where the percentages are of those energies' mean size.", "series": ["Thermal ALD on Cu(111) with SiH4, in which the metal's precursor changes", "Thermal ALD on Cu(111) from [Cu(iPr-amd)]2, in which the co-reactant changes", "Thermal ALD from [Cu(iPr-amd)]2 and SiH4, in which the film or its face changes"], "conditions": "[Cu(iPr-amd)]2 at 10 Pa for 2 s, then SiH4 at 100 Pa for 10 s, each followed by 5 s in vacuum. Single Cu(iPr-amd) units are in equilibrium with larger molecules, which are taken to land as such units with no barrier.", "method": {"slab": "The slab was cut from the crystal at rev-vdW-DF2's lattice (a = 3.608 Å), and is 6.2 Å thick, with its lowest 50% of atoms held.", "dft": "Plane-wave PAW DFT in our DFT code. Each adsorbed fragment and each step was calculated alone on a slab about 11 to 14 Å wide. Learned potentials proposed poses and paths, and rev-vdW-DF2 gave the structures and the adsorbates' harmonic vibrations. r²SCAN+rVV10, optB88-vdW and RPBE are single points on those. optB88-vdW is close kin to rev-vdW-DF2, so their agreement shows little. RPBE has no dispersion, and can leave a molecule unbound on those structures, which acts as a false barrier to its landing, so its kinetics means little for bulky precursors.", "network": "The steps were listed by rule: the loss of each ligand, the scissions of small fragments, chosen transfers of H and of ligands, and the ways to volatile products. A step outside that list may be faster. A metal complex or silane that any of our cycles doses is taken only in the pose in which it lands, even where a step makes it on the face. Some have a form that is lower by 0.2 to about 2 eV, so such a step can be far too slow. A larger ligand breaks down only by the one or two routes that a rough search with the learned potential PET-MAD found easiest, and takes H in one order. That choice matters: for one Ru precursor, adding other cycles' carbon fragments cut the growth 7 to 600 times, and the precursor's own deposition thousands of times.", "rates": "Harmonic transition-state theory, on the adsorbates' own modes less a saddle's lowest, with those under 50 cm⁻¹ raised to that, and ideal gases with their full entropy. There's no tunnelling, and equivalent paths count once. Diffusion and a molecule's landing in its adsorbed state are assumed to have no barrier. An atom joins or leaves a solid, with no barrier, as a bare adatom. On a flat face a lone one usually lies well above the solid, so the last ligand may leave more easily at a real step or island. A metal atom can also do so with one of the face's O, as at a kink, and in a further run with one halogen. Either can give etching, which may or may not be real. Where DFT's layers of a compound film's own elements, or of Al or Zn, gather into islands, atoms also pass straight between those and the solids, which can speed etching as well as growth, though a step's values are a lone adatom's. Other atoms first have to leave theirs.", "simulation": "Our own mean-field rate equations, with 15 sites a nm² and nothing fitted to measurements, ran from the clean face for up to 100 cycles. Residues can go on building up for thousands, so even a growth that isn't marked as still changing may later fall, or stop. By-products never return, one with a metal, Si or B but no C or H leaves no faster than its vapour pressure in that functional allows (where it isn't also a reactant, and the calculated solids and 100 Pa of O2 can make it up; RPBE's is often many powers of ten above the others', and can give false etching), and the face keeps its structure. In a cycle, residues stay on top and block the face, and a solid that their chemical potentials favour is only noted. The precursor was also run by itself, on the steps that all its cycles on this face share, and once more with its metal's carbides, nitrides, oxides and phosphides free to grow and one atomic layer of the film within reach. Any carbon of its own can also become graphite, with no barrier, in a third such run, and in no other. In those three its own O, and its N except on a nitride, are crowded as its other fragments are. No other solid has a surface of its own, so the model can miss the growth of an oxide that ends a real window. The cycles ended sooner only where they repeated exactly, or were very slow to integrate. Any others are marked as still changing if their deposit varied by over 5% plus 0.005 atoms a nm² in the last 30, unless they swing. A swing's mean can depend on the time steps. Si or B that nothing takes up stays adsorbed, so its dose limits itself by assumption. Bare foreign adatoms that are under 1e-20 a site name no solid, unless the face also holds islands of them, or bare carbon chains.", "crowding": "A fragment's binding weakens as in DFT's layers of it, or of one with the same two or more atoms other than H, and steeply beyond the densest, which a small cell can make too sharp for a large ligand. Any other, and NH3, is raised by the layer's spreading pressure times its van der Waals footprint, and if it's volatile by at most its binding. Any attraction in DFT's layers is left out, unless single atoms gather into islands. A gas with a calculated vapour pressure counts as volatile above 1e-4 Pa, a sharp switch that can itself start or stop the growth. Only this cycle's own layers lend their curves, so another cycle on this face may crowd the same fragment differently. A molecule that may lie on top of the layer takes almost no room, so one that evaporates slowly can pile up past a layer. A metal complex's saddle is raised as its reactants are, and any other by the mean of its two sides. There are no hydrogen bonds between unlike species, so NH3 and H2O are hindered too much. In 5678 of our rev-vdW-DF2 calculations of a fragment or a saddle in a layer of another, made after this rule was chosen, the mean rise was 0.52 eV, and 0.80 eV by this rule, whose mean error was 0.50 eV (77% of the rises' mean size). 40% of those layers were of O, CO, Cl or F, and 75% on pure metals. A full layer can jam, since a step's products need their whole size in it, which can give a false lack of growth. Growth can be very sensitive to those sizes: making one residue 7% smaller cut one cycle's a hundredfold, and giving fragments that differ only in H their own sizes, in place of one, moved some onsets by over 200 K, in several functionals alike. The model also assumes that H crowds only H, that bare metal atoms crowd only each other, that a co-reactant's own O, N, halogen, Si, B, Al or Zn species crowd only each other (but for O beside a halide or oxide precursor), and that all the rest crowd each other. In DFT's layers those groups do crowd each other. The assumption stands in for a real layer's defects and for reactions on top of it, so the groups' amounts can add up to more than a real face holds. One further run has a single group. Where a layer was calculated in two cells, and its lone fragment binds more strongly in the wider one than in the narrower, that gain is left out, as is any smaller repulsion."}, "checks_against_measurements": ["This model missed our pass mark against published processes (70% of each outcome right, and temperatures within 50 K, better than guessing their median and 75% in order). So did an earlier version, whose cases guided its changes. It ran at its own doses, on flat faces, and is fitted to no case, but wasn't built blind to any. Growth counted, self-limited or not, at any temperature that the paper tried, unless one foreign solid stayed favoured. The figures are rev-vdW-DF2's. Its new cases are too few for a pass. Of 6 processes that grew the metal, it grew it in 3, but all of those are just old cases with one more dose. In 6 that grew an oxide or a nitride, it grew no metal, but nothing else either. For 7 precursors, its temperatures of decomposition were a mean 219 K from the published ones (42% of the absolute temperature; +162 K with its sign), or 120 K (23%; +40 K) if their carbon can become graphite, against 85 K for guessing their median. Many of the published ones are only upper bounds, and one is disputed. On the old cases, which are no test of the changes, it grew the metal in 19 of the 24 that did (RPBE in 4, and rev-vdW-DF2 in 2 if every adsorbate crowds every other), and wrongly in 3 of the 11 that didn't. It was off by 78 K (16%; +58 K) in 18 lowest reported temperatures of growth, against 47 K for guessing, and by 267 K (50%; +255 K) in 8 of decomposition, or 126 K (24%; +37 K) with graphite, against 86 K. Temperatures outside 50 to 650 °C count as those ends, and without graphite 9 of the 15 precursors didn't decompose below 650 °C. Most of the processes that grew the metal burn the ligands of Ru, Rh or Ir, and none confirms the model's growth from a chloride, or of a silicide or an aluminide.", "The model also missed our pass mark on published processes for Co, Cu, Ni, Pt, W and four nitrides, with no silicide or aluminide among them. They were listed beforehand, but the model was then changed after runs on closely related cycles, and a few weren't calculated. In rev-vdW-DF2 it grew the metal in 13 of 15 that did (7 if every adsorbate crowds every other, and 4 in RPBE), though two of those were only a Cu precursor's own decomposition. The count stayed at 13 until more of nitrogen's steps were added, which made it 14, but that came after these results had been seen, so the gain is no test. It grew the metal in just 2 of 12 more that had been set aside as poorer tests. It grew a conducting nitride in 2 of 10 that did, and only from 450 °C. Of 28 that gave an oxide, another nitride or nothing, it wrongly grew the conductor in 11 (4 with that crowding), and nothing in 14. With O₂ or O₃ as the only co-reactant, all 12 processes of Co, Cu, Ni and W really gave oxides, but it gave the metal in 7. It was off by a mean 122 K (23% of the absolute temperature; +89 K with its sign) in 11 lowest reported temperatures of growth, most of all on the nitrides, against 79 K for guessing their median. In 11 temperatures of decomposition, many only bounds and none on Cu or Ni, it was off by 264 K (51%; +264 K), or 135 K (26%; +84 K) with graphite, against 66 K. Those figures count as 650 °C the 2 that didn't grow below that, and the 7 that didn't decompose (1 with graphite).", "Against the tabulated enthalpies of 26 whole reactions of 12 precursors (halides, carbonyls and RuO₄), for each molecule of precursor, the mean absolute error was 1.57 eV (47% of the mean size) in rev-vdW-DF2, 1.59 (47%) in r²SCAN+rVV10, 1.94 (57%) in optB88-vdW and 1.76 (52%) in RPBE. Every one was too far uphill in every method, so the methods' spread doesn't show this error. VASP repeated three of them in all but RPBE, and was a further 0.05 to 0.36 eV uphill (2% to 13% of the error). In rev-vdW-DF2, 93 differences between them of over 0.3 eV (5.1 on average) were 15% off, and 95% had the right sign. So rev-vdW-DF2 missed our pass mark (0.5 eV and 15%). For 3 that burn two precursors' ligands, the mean absolute error was 5.53 eV (8.9% of the mean size) in rev-vdW-DF2, 4.46 (7.1%) in r²SCAN+rVV10, 5.67 (9.1%) in optB88-vdW and 4.88 (7.8%) in RPBE. So rev-vdW-DF2 missed our pass mark (the same).", "Against 15 barriers of small molecules on Ru, Rh, Ir and NiAl, derived from measurements (three are those of functionals that match molecular beams, one of them RPBE), the mean absolute error was 0.41 eV (46% of the mean size) in rev-vdW-DF2, 0.50 (55%) in r²SCAN+rVV10, 0.35 (39%) in optB88-vdW and 0.16 (18%) in RPBE. On average rev-vdW-DF2 put the 7 from the gas 0.56 eV (77%) too low, the 5 splittings on the surface 0.29 eV (31%) too low and the 3 recombinations 0.28 eV (22%) too high. In rev-vdW-DF2, 29 differences between them of over 0.2 eV (0.87 on average) were 58% off, and 86% had the right sign. So rev-vdW-DF2 missed our pass mark (0.2 eV and 25%, with differences under 50% off and 85% right in sign). RPBE met it. Trends between faces are barely tested. No measured case had a halogen, a precursor or a large ligand, or was on Mo or a silicide.", "Against 9 binding energies of H, O and small molecules on Ru, Rh and Ir, derived from measurements, the mean absolute error was 0.33 eV (29% of the mean size) in rev-vdW-DF2, 0.49 (43%) in r²SCAN+rVV10, 0.33 (29%) in optB88-vdW and 0.29 (25%) in RPBE. In rev-vdW-DF2, all of them were too strong. RPBE's error is mostly that of NH₃ and two alkanes, which it binds too weakly or not at all. In rev-vdW-DF2, 7 differences between them of over 0.2 eV (0.61 on average) were 25% off, and 100% had the right sign. So rev-vdW-DF2 missed our pass mark (0.2 eV and 25%, with differences under 50% off and 85% right in sign). Trends between faces are barely tested. No measured case had a halogen, a precursor or a large ligand, or was on Mo or a compound."], "this_network": {"fragments": 78, "steps": {"with a saddle": 110, "with an estimated top": 1}, "layers": 15}, "how_steps_are_given": "Each functional's list is the reaction energy and the barrier (electronic, in eV), and log10 of the rate constant per second at 200, 300 and 400 °C. All are for the bare face, and count from reactants that lie apart, so crowding changes them. A rate is the constant times each reactant's coverage, and a landing's is for one site at its dose's pressure. The bonds and the prefactor are rev-vdW-DF2's, and the prefactor goes with the electronic barrier at 300 °C. The lists of fastest steps rank only scissions, chosen transfers and desorption, and not additions or most other reverse steps, which may be faster.", "cycle": {"simulation": "rev-vdW-DF2's at 50 °C", "outcome": "unlimited growth, with solid Si favoured", "its last cycle's balance for each Cu atom, to two figures, without traces but with side reactions, which an endless supply of gas can make huge": "0.5 [Cu(iPr-amd)]2(g) → Cu(s) + 0.5 HiPr-amd(g) + 0.5 CH3CH(CH3)NC(CH3)NC(CH3)CH3(g)", "route": "One closed route along that cycle's net flows, for one unit of Cu. Others run beside it, so its net reaction needn't be the balance. On balance this route takes up no SiH4.", "net": {"reaction": "1/2 [Cu(iPr-amd)]2(g) → Cu(s) + 1/2 HiPr-amd(g) + 1/2 CH3CH(CH3)NC(CH3)NC(CH3)CH3(g)", "electronic energy, and free energy at 200, 300 and 400 °C with each gas at 1 bar, in eV": {"rev-vdW-DF2": [-0.09, -0.66, -0.77, -0.88], "r²SCAN+rVV10": [-0.15, -0.72, -0.83, -0.95], "optB88-vdW": [-0.02, -0.59, -0.7, -0.81], "RPBE": [-0.32, -0.89, -1.0, -1.11]}, "agreement": "The functionals agree on the sign at 300 °C, where they differ by up to 0.30 eV, or 36% of its mean size.", "by_other_methods": {"about": "Enthalpy at 298 K, partly from measurement. The gases and the solid's free atoms are in each method, in Gaussians, with rev-vdW-DF2's vibrations. The atoms condense by their elements' measured enthalpies of sublimation (CRC Handbook, 2000), and a compound forms from its elements in rev-vdW-DF2. It has no spin–orbit coupling, whose lowering of a heavy atom would put deposition further downhill. No rate or simulation uses it. Against the tabulated enthalpies of 12 reductions of gaseous halides and oxides by H₂, the mean absolute error was 0.46 eV (20% of the mean size) in ωB97M-V, 0.55 (23%) in ωB97M(2) and 0.35 (15%) in CCSD(T). So ωB97M-V missed our pass mark (0.5 eV and 15%). On the 26 reactions by which the slabs' methods were checked, the mean absolute error was 0.72 eV (21% of the mean size) in ωB97M-V, 0.85 (25%) in ωB97M(2) and 0.32 (9.4%) in CCSD(T). On the 3 that burn ligands, the mean absolute error was 1.68 eV (2.7% of the mean size) in ωB97M-V, 1.68 (2.7%) in ωB97M(2) and 0.32 (2.1%) in CCSD(T) (on the 1 that gave a value). No scored case had Rh or Ir.", "enthalpy_at_25_°C_eV": {"ωB97M-V": -0.06, "ωB97M(2)": 0.32}}}, "doses": [{"dose": "[Cu(iPr-amd)]2", "sum": "1/2 [Cu(iPr-amd)]2(g) → Cu(s) + 1/2 HiPr-amd(g) + 1/2 CH3CH(CH3)NC(CH3)NC(CH3)CH3(g)", "steps": [{"step": "[Cu(iPr-amd)]2(g) → 2 Cu(iPr-amd)*", "times": "1/2", "rev-vdW-DF2": [-1.48, 0.0, 3.6, 3.6, 3.5], "r²SCAN+rVV10": [-2.2, 0.0, 3.6, 3.6, 3.5], "optB88-vdW": [-1.76, 0.0, 3.6, 3.6, 3.5], "RPBE": [1.19, 1.19, -14.8, -12.5, -10.8]}, {"step": "Cu(iPr-amd)* → Cu* + iPr-amd*", "rev-vdW-DF2": [0.18, 0.39, 8.2, 8.9, 9.4], "r²SCAN+rVV10": [0.2, 0.37, 8.4, 9.0, 9.5], "optB88-vdW": [0.2, 0.4, 8.0, 8.8, 9.3], "RPBE": [0.36, 0.73, 4.5, 5.8, 6.8], "bonds_at_the_saddle": "Cu–N 3.59 Å", "log10_prefactor": 12.3}, {"step": "iPr-amd* → CH3CH(CH3)NC(CH3)NC(CH3)CH3* + H*", "times": "1/2", "rev-vdW-DF2": [0.65, 1.07, 3.3, 5.0, 6.3], "r²SCAN+rVV10": [0.49, 1.08, 3.2, 5.0, 6.2], "optB88-vdW": [0.74, 1.12, 2.8, 4.6, 5.9], "RPBE": [0.98, 1.2, 2.0, 3.9, 5.3], "bonds_at_the_saddle": "C–H 1.86 Å", "log10_prefactor": 14.5}, {"step": "iPr-amd* + H* → HiPr-amd*", "times": "1/2", "rev-vdW-DF2": [-0.19, 0.75, 5.6, 7.0, 8.0], "r²SCAN+rVV10": [0.04, 0.89, 4.2, 5.8, 7.0], "optB88-vdW": [-0.23, 0.8, 5.2, 6.6, 7.7], "RPBE": [-0.55, 0.78, 5.4, 6.8, 7.8], "bonds_at_the_saddle": "N–H 1.54 Å", "log10_prefactor": 13.6}, {"step": "HiPr-amd* → HiPr-amd(g)", "times": "1/2", "rev-vdW-DF2": [1.07, 1.07, 7.7, 9.5, 10.8], "r²SCAN+rVV10": [1.36, 1.36, 4.6, 6.9, 8.6], "optB88-vdW": [1.24, 1.24, 5.8, 8.0, 9.5], "RPBE": [-0.47, 0.0, 13.0, 13.1, 13.1], "log10_prefactor": 18.9}, {"step": "CH3CH(CH3)NC(CH3)NC(CH3)CH3* → CH3CH(CH3)NC(CH3)NC(CH3)CH3(g)", "times": "1/2", "rev-vdW-DF2": [1.03, 1.03, 9.4, 11.2, 12.4], "r²SCAN+rVV10": [1.54, 1.54, 3.9, 6.7, 8.6], "optB88-vdW": [1.11, 1.11, 8.5, 10.5, 11.8], "RPBE": [-1.11, 0.0, 13.0, 13.1, 13.1], "log10_prefactor": 20.2}, {"step": "Cu* → Cu(s)", "reaction_energy_eV": {"rev-vdW-DF2": -0.81, "r²SCAN+rVV10": -0.97, "optB88-vdW": -0.76, "RPBE": -0.7}}]}]}, "competing_reactions": {"fastest_steps_of_each_reactant_and_ligand": {"Cu(iPr-amd)*": [{"step": "Cu(iPr-amd)* → Cu* + iPr-amd*", "values": "as above"}, {"step": "Cu(iPr-amd)* → Cu(CH3CH(CH3)NC(CH3)NC(CH3)CH3)* + H*", "rev-vdW-DF2": [-0.06, 0.79, 6.9, 8.1, 8.9], "r²SCAN+rVV10": [-0.04, 0.82, 6.5, 7.8, 8.6], "optB88-vdW": [-0.01, 0.83, 6.4, 7.6, 8.5], "RPBE": [-0.53, 0.73, 7.5, 8.6, 9.3], "bonds_at_the_saddle": "C–H 1.62 Å", "log10_prefactor": 15.0}, {"step": "Cu(iPr-amd)* + H* → Cu* + HiPr-amd*", "note": "Its top is the highest of several saddles.", "rev-vdW-DF2": [-0.01, 0.77, 5.3, 6.7, 7.6], "r²SCAN+rVV10": [0.24, 0.88, 4.1, 5.6, 6.8], "optB88-vdW": [-0.03, 0.81, 4.8, 6.3, 7.3], "RPBE": [-0.19, 0.99, 2.9, 4.7, 6.0], "bonds_at_the_saddle": "Cu–N 1.99 Å, N–H 1.62 Å", "log10_prefactor": 13.4}, {"step": "Cu(iPr-amd)* → Cu(iPr-amd)(g)", "rev-vdW-DF2": [2.94, 2.94, -11.4, -6.1, -2.4], "r²SCAN+rVV10": [3.56, 3.56, -18.1, -11.6, -7.1], "optB88-vdW": [3.12, 3.12, -13.3, -7.7, -3.8], "RPBE": [1.17, 1.17, 7.4, 9.4, 10.8], "log10_prefactor": 19.7}], "SiH4*": [{"step": "SiH4* → SiH3* + H*", "rev-vdW-DF2": [-0.46, 0.03, 13.0, 13.1, 13.1], "r²SCAN+rVV10": [-0.52, 0.01, 13.0, 13.1, 13.1], "optB88-vdW": [-0.45, 0.05, 13.0, 13.0, 13.1], "RPBE": [-0.47, 0.04, 13.0, 13.1, 13.1], "bonds_at_the_saddle": "Si–H 1.95 Å", "log10_prefactor": 13.3}, {"step": "SiH4* → SiH4(g)", "rev-vdW-DF2": [0.28, 0.28, 12.5, 12.9, 13.1], "r²SCAN+rVV10": [0.64, 0.64, 8.6, 9.7, 10.5], "optB88-vdW": [0.17, 0.17, 13.0, 13.1, 13.1], "RPBE": [-0.36, 0.0, 13.0, 13.1, 13.1], "log10_prefactor": 15.4}], "iPr-amd*": [{"step": "iPr-amd* → CH3CH(CH3)NC(CH3)NC(CH3)CH3* + H*", "values": "as above"}]}, "the_precursor_alone": {"about": "One dose and purge of the precursor on the clean face at 400 °C, in rev-vdW-DF2's simulation.", "gases_given_off_less_taken_up_per_nm2": {"CH3CH(CH3)NC(CH3)NC(CH3)CH3(g)": 18000, "[Cu(iPr-amd)]2(g)": -10000, "H2(g)": 7600, "HiPr-amd(g)": 2800, "CH3CN(g)": 0.072, "CH3CCH(g)": 0.026, "CH4(g)": 0.018}, "left_on_each_nm2": {}, "one_of_its_routes": "[Cu(iPr-amd)]2(g) → 2 Cu(s) + 2 CH3CH(CH3)NC(CH3)NC(CH3)CH3(g) + H2(g)", "steps": [{"step": "[Cu(iPr-amd)]2(g) → 2 Cu(iPr-amd)*", "values": "as above"}, {"step": "Cu(iPr-amd)* → Cu* + iPr-amd*", "times": "2", "values": "as above"}, {"step": "iPr-amd* → CH3CH(CH3)NC(CH3)NC(CH3)CH3* + H*", "times": "2", "values": "as above"}, {"step": "CH3CH(CH3)NC(CH3)NC(CH3)CH3* → CH3CH(CH3)NC(CH3)NC(CH3)CH3(g)", "times": "2", "values": "as above"}, {"step": "2 H* → H2*", "rev-vdW-DF2": [0.37, 0.91, 4.5, 6.2, 7.4], "r²SCAN+rVV10": [0.67, 1.01, 3.6, 5.4, 6.7], "optB88-vdW": [0.27, 0.94, 4.3, 6.0, 7.2], "RPBE": [0.19, 0.94, 4.3, 6.0, 7.2], "bonds_at_the_saddle": "H–H 1.00 Å", "log10_prefactor": 14.2}, {"step": "H2* → H2(g)", "rev-vdW-DF2": [0.04, 0.04, 11.2, 11.1, 11.0], "r²SCAN+rVV10": [0.05, 0.05, 11.1, 11.1, 11.0], "optB88-vdW": [0.05, 0.05, 11.1, 11.0, 11.0], "RPBE": [-0.02, 0.0, 11.9, 11.6, 11.5], "log10_prefactor": 11.4}, {"step": "Cu* → Cu(s)", "times": "2", "values": "as above"}]}, "by_thermodynamics": {"about": "Each reactant's most favourable overall reaction by itself or with the film, whatever its rate, among the calculated solids and this network's gases, by rev-vdW-DF2's free energy at 300 °C.", "[Cu(iPr-amd)]2": {"reaction": "[Cu(iPr-amd)]2(g) → 2 Cu(s) + 15/2 C(s) + 2 N2(g) + 17/2 CH4(g)", "electronic energy, and free energy at 200, 300 and 400 °C with each gas at 1 bar, in eV": {"rev-vdW-DF2": [-4.0, -11.11, -12.42, -13.7], "r²SCAN+rVV10": [-4.18, -11.29, -12.59, -13.87], "optB88-vdW": [-4.13, -11.24, -12.54, -13.82], "RPBE": [-5.37, -12.48, -13.78, -15.06]}, "agreement": "The functionals agree on the sign at 300 °C, where they differ by up to 1.36 eV, or 11% of its mean size."}, "SiH4": {"reaction": "15/4 Cu(s) + SiH4(g) → 1/4 Cu15Si4(s) + 2 H2(g)", "electronic energy, and free energy at 200, 300 and 400 °C with each gas at 1 bar, in eV": {"rev-vdW-DF2": [-0.49, -1.08, -1.19, -1.31], "r²SCAN+rVV10": [-0.6, -1.19, -1.3, -1.42], "optB88-vdW": [-0.25, -0.84, -0.95, -1.07], "RPBE": [-0.31, -0.9, -1.01, -1.13]}, "agreement": "The functionals agree on the sign at 300 °C, where they differ by up to 0.35 eV, or 31% of its mean size."}}, "decomposition_in_the_gas": {"method": "Single points in Gaussian bases in our DFT code, on PBE0-D3(BJ) structures, for the single steps that a search with the learned potential OrbMol-v2 found likeliest. Saddles have transition-state theory's rates, and bonds that break without one a ceiling, from rejoining at every collision. The rates are for 10 Pa of the vapour in 100 Pa of N2, and are forward ones alone, so less is lost where the products rejoin. Surfaces, chains and routes of several steps aren't counted, and can be far faster. Against 5 measured rates of silanes' and aluminium alkyls' eliminations at high pressure, the rates were off by a mean factor of 18.1 in ωB97M-V, 19.8 in PBE0-D3(BJ) and 86.0 in r²SCAN-D4. As free-energy barriers, in ωB97M-V, 8 differences between them of over 0.2 eV (0.68 on average) were 29% off, and 100% had the right sign. So ωB97M-V missed our pass mark (tenfold, with differences under 50% off and 85% right in sign). No transition metal's rate was checked, nor the slowing at low pressure. These rates aren't in the simulation.", "[Cu(iPr-amd)]2": {"fastest_at_400_°C": "Cu(iPr-amd) → CuH + CH3CH(CH3)NC(CH3)NC(CH3)CH3", "doubts": ["These are the rates of the route through single Cu(iPr-amd) alone, and neither the vapour's rate nor a ceiling on it: at 300 °C it's mostly oligomers, which may decompose far faster by themselves."], "log10 of the calculated channels' forward rate per second at 200, 300 and 400 °C": {"ωB97M-V": [-9.6, -4.2, -0.9], "PBE0-D3(BJ)": [-11.1, -5.0, -1.5], "r²SCAN-D4": [-12.3, -6.6, -3.1], "ωB97M(2)": [-13.4, -6.9, -2.8]}, "notes_on_the_results": {"doubts": ["The splitting of Cu2(iPr-amd)2 isn't counted as decomposition. In ωB97M-V, under 0.1% of the formula units in 10 Pa are single Cu(iPr-amd) at 100 °C, and under 0.1% at 400 °C. The total lacks their reactions with each other, and the oligomers' own channels."]}}, "SiH4": {"fastest_at_400_°C": "SiH4 → SiH2 + H2", "doubts": ["This molecule is one of the check's. At 837 °C and high pressure, ωB97M-V's rate for single molecules is 7.4 times too slow."], "log10 of the calculated channels' forward rate per second at 200, 300 and 400 °C": {"ωB97M-V": [-13.9, -9.4, -6.3], "PBE0-D3(BJ)": [-14.8, -10.2, -6.9], "r²SCAN-D4": [-15.2, -10.5, -7.2], "ωB97M(2)": [-14.9, -10.2, -7.0], "CCSD(T)": [-14.4, -9.8, -6.7]}}}}, "simulated_growth": {"about": "Simulated every 25 °C. Growth is the metal's atoms a nm² in the last cycle, and counts from 0.15. It's unlimited, as in chemical vapour deposition, if it's over 30 or if a dose of the precursor by itself still deposits over a quarter as much after 200 to 1,900 s of it, on the shared steps, which lack any traps or routes that this cycle's add. That deposit may then still be changing, by tenfold or more. What one reactant deposits otherwise is named at about that share, and etching is a net loss of the metal. Such rates assume an endless supply of gas. Self-limited growth needn't be saturated, since the cycle may clear the residues that stop a reactant by itself. A window is where growth is self-limited, the metal's share of the deposit is within 9 at.% of the film's, the precursor doesn't go on depositing with its residues, and no foreign solid is named. One is named only if it's favoured at the end of every dose (in unlimited growth, of the precursor's), among the elements and the incomplete set of compounds, nearly all binary, that were calculated. The face also has to hold over one atom a nm² of each of its foreign elements, even if only in whole ligands, so a solid may be favoured within a window too. Of several, the one that gains most for each of its atoms is named, though another may be more stable. All four functionals put every checked deposition from a halide, a carbonyl or RuO4 too far uphill, by about half of its enthalpy's mean size, so a lack of growth, or etching, may be false even where they agree.", "doubt": "As the precursor lands, a ligand already lets go of much of its hold on the metal, so its binding includes that, and its first barriers aren't those of the whole molecule. Whether a search finds such a form is partly chance, and can make similar precursors' binding differ by over 2 eV. The precursor's carbon has no sink in the model's main runs, so any that stays shuts the face, and limits the growth by assumption. A lack of deposition by the precursor alone, or a window's upper end, is therefore no sign that it's stable. In the other limit, if its carbon can also become graphite with no barrier, which may be too easy, the precursor alone first goes on depositing at 50 °C in rev-vdW-DF2. Only bare C atoms and chains become graphite, so any other fragments can jam the face, and delay that by over 100 K.", "rev-vdW-DF2": {"outcomes": {"50 to 300 °C": "unlimited growth, with solid Si favoured", "325 to 650 °C": "unlimited growth, with solid SiC favoured"}, "°C": [100, 150, 200, 250, 300, 350, 400], "Cu in a cycle": [8.7, 65, 250, 1200, 4300, 12000, 21000], "Cu from the precursor alone, with no sink for its carbon": [5.0, 32, 250, 1200, 4300, 12000, 21000], "Cu from the precursor alone, if its residues can form solids, and its carbon graphite, with no barrier": [5.0, 32, 250, 1200, 4300, 12000, 21000], "still_changing_in_the_last_cycle": "75 °C", "C left in broken ligands by its first dose": [4.0, 13, 1.1, 0.5, 0.12, 0.018, 0.015]}, "r²SCAN+rVV10": {"outcomes": {"50 to 275 °C": "unlimited growth, with solid Si favoured", "300 to 650 °C": "unlimited growth, with solid SiC favoured"}, "°C": [100, 150, 200, 250, 300, 350, 400], "Cu in a cycle": [5.2, 510, 5900, 30000, 110000, 210000, 200000], "Cu from the precursor alone, with no sink for its carbon": [5.7, 550, 5900, 31000, 110000, 210000, 200000], "Cu from the precursor alone, if its residues can form solids, and its carbon graphite, with no barrier": [5.7, 550, 5900, 31000, 110000, 210000, 200000], "C left in broken ligands by its first dose": [11, 10, 10, 10, 4.0, 2.3, 2.2]}, "optB88-vdW": {"outcomes": {"50 to 350 °C": "unlimited growth, with solid Si favoured", "375 to 650 °C": "unlimited growth, with solid SiC favoured"}, "°C": [100, 150, 200, 250, 300, 350, 400], "Cu in a cycle": [13, 120, 440, 2200, 8400, 24000, 55000], "Cu from the precursor alone, with no sink for its carbon": [11, 61, 430, 2200, 8400, 24000, 55000], "Cu from the precursor alone, if its residues can form solids, and its carbon graphite, with no barrier": [11, 61, 430, 2200, 8400, 24000, 55000], "C left in broken ligands by its first dose": [2.7, 9.6, 1.2, 0.52, 0.43, 0.065, 0.022]}, "RPBE": {"outcomes": {"50 to 100 °C": "no growth of Cu, with solid Cu15Si4 favoured", "125 to 300 °C": "no growth of Cu, with solid Si favoured", "325 to 625 °C": "no growth of Cu, with solid C favoured", "650 °C": "unlimited growth, with solid C favoured"}, "°C": [100, 150, 200, 250, 300, 350, 400], "Cu in a cycle": [0, 0, 0, 0, 0, 0, 0], "Cu from the precursor alone, with no sink for its carbon": [0, 0, 0, 0, 0, 0, 0], "Cu from the precursor alone, if its residues can form solids, and its carbon graphite, with no barrier": [0, 0, 0, 0, 0, 0, 0], "C left in broken ligands by its first dose": [0, 0, 0, 0, 0.013, 0.092, 0.44], "at_400_°C_where_the_cycles_give_no_growth": {"left_on_each_nm2": {"Si*": 14, "Cu(CH3CH(CH3)NC(CH3)NC(CH3)CH3)*": 0.64}, "most_limiting_step": "The face is still slowly filling with C and N, of which the doses remove less than they bring."}}, "rev-vdW-DF2, if every adsorbate crowds every other": {"50 to 650 °C": "no growth of Cu, with solid Si favoured"}}, "one_simulated_cycle": {"about": "Cycle 100 of rev-vdW-DF2's simulation at 50 °C, on each nm². Only the largest amounts are given.", "doses": [{"dose": "[Cu(iPr-amd)]2", "gases_given_off_less_taken_up": {"[Cu(iPr-amd)]2(g)": -0.41, "CH3CH(CH3)NC(CH3)NC(CH3)CH3(g)": 0.38, "HiPr-amd(g)": 0.26}, "left_after_its_purge": {"Si*": 14, "CH3CH(CH3)NC(CH3)NC(CH2)CH3*": 0.57, "CH3CH(CH3)NC(CH3)NC(CH2)CH2*": 0.24, "iPr-amd*": 0.24, "Cu(CH3CH(CH3)NC(CH3)NC(CH3)CH3)*": 0.18}}, {"dose": "SiH4", "gases_given_off_less_taken_up": {"HiPr-amd(g)": 0.14, "CH3CH(CH3)NC(CH3)NC(CH3)CH3(g)": 0.029}, "left_after_its_purge": {"Si*": 14, "CH3CH(CH3)NC(CH3)NC(CH2)CH3*": 0.63, "CH3CH(CH3)NC(CH3)NC(CH2)CH2*": 0.24, "Cu(CH3CH(CH3)NC(CH3)NC(CH3)CH3)*": 0.18}}]}, "simulated_window_up_to_400_°C": {"rev-vdW-DF2": "none", "r²SCAN+rVV10": "none", "optB88-vdW": "none", "RPBE": "none", "agreement": "No functional has one.", "rev-vdW-DF2, if every adsorbate crowds every other": "none"}}